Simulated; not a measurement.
{"formula": "Cu2InF8", "space_group": "I422", "property": "band gap", "method": {"name": "HSE06, without phonons or spin–orbit coupling", "program": "The DFT code, with its own PAW data", "known_error": "In our tests on 44 magnetic insulators of 3d metals, HSE06 missed the measured gap, mostly an edge of absorption, by 0.7 eV on average, and was usually too wide."}, "notes": ["HSE06 can hold up moments and open a false gap in a compound of more than divalent copper that is really a metal.", "HSE06 with spin–orbit coupling isn't set up here for magnets.", "Spin–orbit coupling, which is left out, may change this gap.", "The remaining notes are on the crystal's structure and ground state.", "Without a U, r²SCAN can turn an insulating oxide or halide with moments into a metal.", "r²SCAN can give a metal moments that are too large, or that the real one lacks, and can choose the wrong order."], "values": {"band_gap_eV": 0.25, "gap_type": null, "least_direct_gap_eV": null, "band_gap_with_spin_orbit_eV": null, "sizes_of_the_largest_moments_within_atomic_spheres_μB": {"Cu": 0.82}}, "structure": {"cell": {"a": 5.256, "c": 9.776}, "sites": [["Cu", "4d", 0, 0.5, 0.25], ["In", "2a", 0, 0, 0], ["F", "16k", 0.1618, 0.3088, 0.8785]], "relaxed_in": "r²SCAN", "starting_structure": "a calculated one from the Alexandria database"}, "ground_state": {"method": "r²SCAN", "program": "dft", "energy_above_hull_meV_per_atom": 93, "band_gap_eV": 0.0, "magnetic_order": "ferromagnetic"}, "notes_on_the_results": {"notes": ["By itself the majority spin has a gap of 0.25 eV, and the minority spin one of 1.16.", "The band edges were sought over the whole zone, but the least direct gap wasn't.", "HSE06's state is the lowest that the DFT code found in a search among other orbitals, spin states and valences, in the ground state's cell and magnetic order.", "It lies 1.4 meV per atom below the state that HSE06 reaches without a search, which has no gap.", "So the result hangs on a very small difference in energy.", "Atoms of Cu whose moments are alike in size in r²SCAN, at about 0.40 μB, have from 0.00 to 0.82 μB in it.", "Its electrons have less symmetry than the structure, which wasn't relaxed in that state.", "A distortion would probably widen the gap.", "The search can miss a lower state, and doesn't try orders of the charges or orbitals that need a larger cell.", "The gap is from a k-mesh of 125 points, and changes by under 1% on one of 343.", "The remaining notes are on the crystal's structure and ground state.", "The ground state's Fermi level lies about 0.3 eV above a gap of about 0.3 eV, with 1 electron between them for every 11 atoms, and about 0.3 eV below a gap of about 0.8 eV, with 1 hole between them for every 11 atoms."]}, "run_times": {"this_property": ["HSE06 single point (11 atoms, 5×5×5 k-mesh, spin-polarised): 2.2 min on 16 vCPUs (Intel Xeon).", "HSE06 search for a lower state of the electrons (11 atoms, 5×5×5 k-mesh, spin-polarised): 18 min on 16 vCPUs (Intel Xeon).", "HSE06 single point with a search for the band edges (11 atoms, 5×5×5 k-mesh, spin-polarised): 50 s on 16 vCPUs (Intel Xeon).", "HSE06 single point with a search for the band edges, on a denser k-mesh (11 atoms, 7×7×7 k-mesh, spin-polarised): 2.4 min on 16 vCPUs (Intel Xeon).", "Together these used 6.3 vCPU-hours."]}}